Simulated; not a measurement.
{"formula": "Sc3In3ZrSe8", "space_group": "R-3m", "property": "point defect", "of": {"defect": "Al on Zr's site"}, "method": {"name": "HSE06 supercell at one k-point, with the atoms held where r²SCAN+rVV10 left them after a search in PBEsol, and corrected for its size", "program": "VASP 6.6.1, with our DFT code for the band gap and the permittivities, and pydefect 0.10.1 for the correction", "known_error": "Only two deep acceptors' levels were checked, which were 0.06 and 0.13 eV deeper than measured; those tests had no host whose gap r²SCAN closes."}, "notes": ["Charges from +1 to −1 were calculated, in a supercell of 60 atoms whose images lie 11.7 Å apart. There, at one mean-value k-point, away from Γ, VASP relaxed eight defect structures with PBEsol, and then, with r²SCAN+rVV10, the best at each charge that the defect held. A relaxation stops, often at its first step in the second functional, once it is predicted to gain under 4 meV more in the first or 8 meV in the second, and that gain is counted. One that runs out of steps may have up to 50 meV left. The size correction (after Kumagai and Oba) uses a static permittivity of 26 to 39 by axis, from our DFT code's perturbation theory with r²SCAN. That functional gives this crystal next to no gap, so the permittivity is a rough one, from a coarse k-mesh that avoids the points of high symmetry, and with the response to a field in HSE06.", "A shallow level's depth isn't the hybrid's own, since the model takes its mass and permittivity from the study in r²SCAN."], "caution": "Some of these results are doubtful; see the notes after them.", "values": {"host_band_gap_eV": 0.29, "stable_charges": [0, -1], "transition_levels": [{"charges": "0/-1", "above_valence_band_eV": 0.0, "below_conduction_band_eV": 0.29, "kind": "shallow acceptor"}]}, "structure": {"cell": {"a": 7.719, "c": 22.773}, "sites": [["Sc", "9d", 0.5, 0, 0.5], ["In", "9e", 0.5, 0, 0], ["Zr", "3b", 0, 0, 0.5], ["Se", "6c", 0, 0, 0.2335], ["Se", "18h", 0.1662, 0.8338, 0.568]], "relaxed_in": "r²SCAN+rVV10", "starting_structure": "a calculated one from the Alexandria database"}, "ground_state": {"method": "r²SCAN+rVV10", "program": "our DFT code", "energy_above_hull_meV_per_atom": 26, "magnetic_order": "none"}, "notes_on_the_results": {"notes": ["VASP then ran HSE06 on two of the defect's structures and on the perfect cell, with the atoms held. Those are the states that were stable in r²SCAN or might become so, and the hybrid hasn't tested any other charge. The valence-band top is the perfect cell's highest level, moved by r²SCAN's step from its k-point to the true top, and the gap of 0.3 eV is HSE06's by our DFT code.", "As the Fermi level rises through the gap, the defect's charge goes from 0 to −1. (0/−1) is shallow: no deeper state of its hole was found, and a hydrogen-like model with a calculated band mass of 0.22 free-electron masses binds it by under 0.01 eV. No positive state was found to be stable in the gap.", "Counting from the valence-band top, the study from r²SCAN+rVV10's energies, in the same gap, has (0/−1) shallow, under 0.01 eV from the valence-band top by a hydrogen-like model.", "At a charge of −1, it has 6 Se at 2.60 Å, where Zr had 6 Se at 2.71 Å.", "In HSE06 some of the charge is in a band at a charge of 0, so that state is left out.", "These further numbers aren't settled. A state at a charge of 0 isn't counted, since some of the charge is in a band. If it is counted, then by HSE06's own states, at 0 and −1, (0/−1) lies 0.45 eV inside the valence band. The energy of so spread a hole depends on the cell. At its one k-point, the perfect crystal's highest filled level lies 0.63 eV below the valence-band top, and the hole gains up to 0.08 eV by exchange with itself.", "With so narrow a gap in r²SCAN the bands are far from parabolic, so the band mass is rough, and so is a shallow level's depth. Only the nearest neighbours are listed, so longer bonds may be left out.", "In r²SCAN+rVV10 the crystal's bands meet or nearly do, so its step to the valence-band top is rough.", "The remaining notes are on the crystal's structure and ground state.", "The ground state's bands, in r²SCAN+rVV10, touch or overlap only slightly, and that functional can close a real gap."]}, "run_times": {"this_property": ["Our DFT code, r²SCAN single point, 2 runs (15 atoms): 10 s (25 k-points) and 17 s (100 k-points) on 4 vCPUs (AMD EPYC).", "Our DFT code, r²SCAN single point (15 atoms, 245 k-points): 9 s on 16 vCPUs (AMD EPYC).", "Our DFT code, r²SCAN single point with band energies, 2 runs (15 atoms, 4×4×4 k-mesh): 11 s (bands at 51 k-points) and 30 s (bands at 249 k-points) on 16 vCPUs (AMD EPYC).", "Our DFT code, r²SCAN single point with band energies, 2 runs (15 atoms, 4×4×4 k-mesh): 16 s (bands at 7 k-points) and 23 s (bands at 17 k-points) on 4 vCPUs (AMD EPYC).", "Our DFT code, HSE06 single point with band energies, 2 runs (15 atoms, 50 k-points): 2.0 min (bands at 1 k-point) and 4.1 min (bands at 3 k-points) on 16 vCPUs.", "Our DFT code, r²SCAN single point with band energies (15 atoms, 4×4×4 k-mesh, bands at 4 k-points): 20 s on 4 vCPUs (Intel Xeon).", "Our DFT code, r²SCAN DFPT permittivity and Born charges with their ground state (15 atoms, 25 k-points): 6.4 min on 16 vCPUs (Intel Xeon).", "Our DFT code, HSE06 DFPT permittivity and Born charges with their ground state (15 atoms, 25 k-points): 63 min on 32 vCPUs (Intel Xeon).", "Our DFT code, r²SCAN DFPT Γ-point phonons with their ground state (15 atoms, 25 k-points): 32 min on 16 vCPUs (Intel Xeon).", "pydefect, finite-size charge corrections, 8 runs: 2 to 3 s each on 4 vCPUs, summing to 20 s.", "Its runs, timed or not, include those on the perfect crystal, and the semilocal search for the defect's structures."]}}